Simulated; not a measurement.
{"step": "CH3NH* → CH2NH* + H*", "face": "Mo₅Si₃(110)", "about": "Part of a network of reactions for the thermal atomic layer deposition of Mo5Si3 on itself. The slab was cut from the crystal at rev-vdW-DF2's lattice (a = 9.661, c = 4.905 Å), and is 6.8 Å thick, with its lowest 39% of atoms held and Si outermost. In rev-vdW-DF2 it had the lowest surface energy of 18 endings of 3 low-index faces that aren't polar, each in its smallest cell, at chemical potentials midway between those of the film's equilibria with its two neighbouring solids. In rev-vdW-DF2's tests of this slab with Cl, CO and an adatom, a finer k-mesh than the energies' moved an energy of adsorption by up to 0.01 eV (0.7%), a wider cell (where the site was the same) by 0.010 eV (0.5%), and more held layers by 0.11 eV (5.8%), where the percentages are of those energies' mean size.", "method": "Plane-wave PAW DFT in our DFT code. rev-vdW-DF2 made the structures and vibrations, from starts that learned potentials proposed, and r²SCAN+rVV10, optB88-vdW and RPBE are single points on those structures. optB88-vdW is close kin to rev-vdW-DF2, so their agreement shows little, and RPBE has no dispersion, so it binds large fragments too weakly. A star marks what is adsorbed. Each fragment is alone in its cell on a clean face, where a film that grows is crowded and rough. Energies are electronic, with no zero-point energy unless they say so. The slab is Mo30Si24, with its lowest 21 atoms held, in a cell of 1.01 nm² by 22.5 Å, with a dipole correction. Its k-mesh is 2×2 shifted for structures and 3×3 for energies, which are extrapolated from a Gaussian smearing of 0.2 eV. Each energy had a search for lower electronic states. rev-vdW-DF2's also tested for a magnet, and the other methods have spin only where it found one. Wavenumbers are with the slab held still, so by the reduced mass the stretch of a bond to one of its atoms is too low, by up to about half where that atom is much the lighter. Reactants and products are each at their lowest found, and apart, from runs that aren't among those timed here. Atoms count as bonded within 1.22 times the sum of their covalent radii plus 0.1 Å, and hollows of different stacking aren't told apart.", "search": "The learned potential PET-MAD began 18 scans and 40 guesses with the bonds half made, and refined the lowest, which it also tried at 24 other places. Another learned potential climbed from 32 copies of the lowest tops. DFT tried 3 of the lowest paths, and a lower one may exist. Moves between sites and conformers are taken to be faster than the step. One calculator jumped between all these structures, which is the likely cause of any warning on its trajectory's energy.", "known_errors": ["Against 15 barriers of small molecules on Ru, Rh, Ir and NiAl, derived from measurements (three are those of functionals that match molecular beams, one of them RPBE), the mean absolute error was 0.41 eV (46% of the mean size) in rev-vdW-DF2, 0.50 (55%) in r²SCAN+rVV10, 0.35 (39%) in optB88-vdW and 0.16 (18%) in RPBE. On average rev-vdW-DF2 put the 7 from the gas 0.56 eV (77%) too low, the 5 splittings on the surface 0.29 eV (31%) too low and the 3 recombinations 0.28 eV (22%) too high. In rev-vdW-DF2, 29 differences between them of over 0.2 eV (0.87 on average) were 58% off, and 86% had the right sign. So rev-vdW-DF2 missed our pass mark (0.2 eV and 25%, with differences under 50% off and 85% right in sign). RPBE met it. Trends between faces are barely tested. No measured case had a halogen, a precursor or a large ligand, or was on Mo or a silicide.", "A random 162 steps were searched again on PET-MAD alone, about three times as hard and from another seed. In rev-vdW-DF2 its top was over 0.1 eV lower (about 14% of a typical barrier) in 24, and that much higher in 11. Only 10 of the lower ones were converged saddles that lead to the products, and those were at most 0.5 eV lower.", "As a test of the program alone, VASP made r²SCAN+rVV10 single points on the same structures for 1099 steps of smaller fragments without spin. Its barriers differed from our DFT code's by a mean 0.004 eV (0.6% of their mean size), and by at most 0.03."], "outcome": "The top is a saddle that was converged on DFT's forces, with a negative curvature along its mode. DFT relaxations from its two sides gave the structures before and after it. Those could stop at 0.05 eV/Å, so either may be a shelf and no true minimum.", "reaction_energy_eV": {"rev-vdW-DF2": 0.01, "r²SCAN+rVV10": -0.02, "optB88-vdW": 0.06, "RPBE": 0.23, "range": "0.25 eV, of values near zero (0.08 eV without RPBE)", "signs": "too near zero to tell"}, "in_rev-vdW-DF2": {"apart": {"CH3NH*": "N to 2 Mo", "CH2NH*": "C to 1 Si; N to 2 Mo", "H*": "H to 2 Mo"}, "along_the_path": {"before": {"eV_against_the_top_on_the_structures_mesh": -1.75, "parting_C1–H3_Å": 1.1, "bonded": "N to 2 Mo"}, "top": {"eV_against_the_top_on_the_structures_mesh": 0.0, "parting_C1–H3_Å": 1.62, "bonded": "H to 1 Si; N to 1 Mo"}, "after": {"eV_against_the_top_on_the_structures_mesh": -0.33, "parting_C1–H3_Å": 2.83, "bonded": "H to 1 Si; N to 1 Mo"}}, "at_the_top": {"bonds_to_the_slab_Å": {"H3–Si(s)": [1.66], "N5–Mo(s)": [2.12]}, "own_bonds_Å": {"C1–H2": 1.1, "C1–H4": 1.1, "C1–N5": 1.33, "N5–H6": 1.02}, "bader_charge_e": -0.56, "bader_charges_e": {"C1": 0.49, "H2": 0.06, "H3": -0.36, "H4": 0.05, "N5": -1.16, "H6": 0.37}, "work_function_eV": {"clean": 4.92, "with_it": 4.29}, "d_band_centre_of_the_bonded_atoms_when_clean_eV": -0.32, "largest_move_of_a_slab_atom_Å": 0.13, "wavenumbers_cm-1": "843i 118 164 283 363 423 538 786 948 1049 1089 1235 1329 1354 1472 2973 3067 3398", "structure_Å": "C1 0.00 0.00 1.96; H2 0.87 -0.57 1.61; H3 -0.92 -1.27 1.57; H4 -0.11 0.09 3.05; N5 -0.49 0.95 1.17; H6 -1.10 1.62 1.65; Si(s) -1.43 -1.81 0.08; Mo(s) -0.87 0.66 -0.90"}}, "run_times": ["a search for a fragment's poses with the learned potential PET-MAD (60 atoms): 159 s on 16 vCPUs (AMD EPYC).", "a search for a step's saddles with the learned potential PET-MAD (60 atoms): 814 s on 16 vCPUs (Intel Xeon).", "rev-vdW-DF2 search for a saddle and its ends in our DFT code, with the learned potential PET-MAD choosing the steps (60 atoms): 1,484 s on 16 vCPUs (AMD EPYC).", "rev-vdW-DF2 relaxation of a slab in our DFT code (54 atoms): 20 s on 16 vCPUs (AMD EPYC).", "rev-vdW-DF2 single point on a slab in our DFT code, with a search for lower electronic states, 3 runs (54 to 60 atoms): 14 to 171 s each on 16 vCPUs (AMD EPYC, Intel Xeon).", "r²SCAN+rVV10 single point on a slab in our DFT code, with a search for lower electronic states, 2 runs (54 to 60 atoms): 105 to 184 s each on 16 vCPUs (Intel Xeon).", "optB88-vdW single point on a slab in our DFT code, with a search for lower electronic states, 2 runs (54 to 60 atoms): 19 to 41 s each on 16 vCPUs (AMD EPYC, Intel Xeon).", "RPBE single point on a slab in our DFT code, with a search for lower electronic states, 2 runs (54 to 60 atoms): 16 to 34 s each on 16 vCPUs (AMD EPYC).", "searches for saddles and their ends with a learned potential, and not DFT (60 atoms): 24 s on one shared H100.", "rev-vdW-DF2 force constants of an adsorbate by finite differences in our DFT code (60 atoms): 234 s on 16 vCPUs (AMD EPYC)."]}